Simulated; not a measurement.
{"formula": "NiSi3P4", "space_group": "I-42m", "property": "Bader charges", "method": {"name": "r²SCAN, with Bader's analysis of the density", "program": "our DFT code", "known_error": "In our tests on over 100 crystals, our DFT code's and VASP's mean charges of an element differed by 0.01 e in the median, and by about 0.3 e at most, in perchlorates, where our DFT code's match a calculation with all the electrons."}, "notes": ["Sites are numbered by element in the order of the structure's list, and are given only where an element's atoms differ by 0.05 e or more.", "A Bader charge is not an oxidation state: in a salt it's usually smaller, and in an alloy it also counts how the atoms share the space.", "Our own script averages the atoms' charges, and gives any maximum of the density on a bond between two like atoms of a non-metal or metalloid to those atoms."], "caution": "The crystal's structure or ground state is in some doubt; see the notes after the results.", "values": {"mean_charges_e": {"Ni": 0.03, "Si": 1.99, "P": -1.5}, "charges_of_unlike_sites_e": {"Si1": 2.07, "Si2": 1.95}, "mean_basin_volumes_Å3": {"Ni": 13.6, "Si": 9.3, "P": 24.3}}, "structure": {"cell": {"a": 5.17, "c": 10.368}, "sites": [["Ni", "2a", 0, 0, 0], ["Si", "2b", 0, 0, 0.5], ["Si", "4d", 0, 0.5, 0.25], ["P", "8i", 0.2412, 0.2412, 0.1186]], "relaxed_in": "r²SCAN", "starting_structure": "a measured one from the Crystallography Open Database"}, "ground_state": {"method": "r²SCAN", "program": "our DFT code", "energy_above_hull_meV_per_atom": 0, "magnetic_order": "none"}, "notes_on_the_results": {"notes": ["The remaining notes are on the crystal's structure and ground state.", "In r²SCAN, a gap as narrow as this crystal's is often half the real one, or less."]}, "run_times": {"this_property": ["Our DFT code, r²SCAN single point with Bader charges (8 atoms, 245 k-points): 12 s on 4 vCPUs (AMD EPYC)."]}}